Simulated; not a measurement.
{"formula": "ReOs3", "space_group": "P6_3/mmc", "property": "plasma frequency and Fermi velocity", "method": {"name": "r²SCAN", "program": "The DFT code and BoltzTraP2 26.3.1", "known_error": "In our tests on 28 metals, its plasma frequencies missed the measured ones by 13% in the median and were mostly too high, most of all in the magnets Fe and FeSn, at 1.7 and 2.6 times the measured."}, "notes": ["BoltzTraP2 interpolated the bands from 6448 irreducible k-points. The sums over the Fermi surface are at 300 K, without spin–orbit coupling. The plasma frequency is Drude's, unscreened. All electrons are taken to have one mean free path λ, which isn't calculated. Correlations that make electrons heavier are left out."], "structure": {"cell": {"a": 5.493, "c": 4.333}, "sites": [["Re", "2c", "1/3", "2/3", 0.25], ["Os", "6h", 0.8327, 0.6654, 0.25]], "relaxed_in": "r²SCAN", "starting_structure": "a calculated one from the Materials Project"}, "values": {"plasma_frequency_eV": 5.75, "rms_fermi_velocity_1e5_m_per_s": 5.97, "resistivity_times_mean_free_path_1e-16_ohm_m2": 9.59, "lowest_plasma_frequency_eV": 4.47, "highest_plasma_frequency_eV": 7.69, "resistivity_times_mean_free_path_along_best_axis_1e-16_ohm_m2": 5.6, "resistivity_times_mean_free_path_along_worst_axis_1e-16_ohm_m2": 14.9}, "ground_state": {"method": "r²SCAN", "program": "dft", "energy_above_hull_meV_per_atom": 0, "magnetic_order": "none"}, "notes_on_the_results": {"notes": ["The plasma frequency is 4.47 eV in the ab plane and 7.69 along c, with a root mean square of 5.75. On their own k-mesh, these sums have 0.50 states per eV and atom at the Fermi level.", "The resistivity times λ is 14.9 × 10⁻¹⁶ Ω m² in the ab plane and 5.60 along c, with a harmonic mean of 9.59."]}, "run_times": {"this_property": ["r²SCAN single point with band energies, 2 runs (8 atoms, 441 k-points): 19 s (bands at 72 k-points) and 28 s (bands at 152 k-points) on 4 vCPUs (Intel Xeon).", "r²SCAN single point with band energies, 14 runs (8 atoms, 441 k-points): from 8 s (bands at 976 k-points) to 31 s (bands at 1,188 k-points) on 16 vCPUs, summing to 3.5 min.", "BoltzTraP2, band interpolation and Boltzmann transport, 5 runs (8 atoms): from 14 s (11 bands, 72 irreducible k-points) to 67 s (11 bands, 2,376 irreducible k-points) on 4 vCPUs (AMD EPYC), summing to 2.2 min.", "BoltzTraP2, band interpolation and Boltzmann transport (8 atoms, 11 bands, 6,448 irreducible k-points): 3.8 min on 32 vCPUs (AMD EPYC).", "Together these used 3.2 vCPU-hours."]}}